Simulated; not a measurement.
{"formula": "Zr10MnSb5", "space_group": "I422", "property": "Bader charges", "method": {"name": "r²SCAN, with Bader's analysis of the density", "program": "our DFT code", "known_error": "In our tests on over 100 crystals, our DFT code's and VASP's mean charges of an element differed by 0.01 e in the median, and by about 0.3 e at most, in perchlorates, where our DFT code's match a calculation with all the electrons."}, "notes": ["Sites are numbered by element in the order of the structure's list, and are given only where an element's atoms differ by 0.05 e or more.", "A Bader charge is not an oxidation state: in a salt it's usually smaller, and in an alloy it also counts how the atoms share the space.", "Our own script averages the atoms' charges, and gives any maximum of the density on a bond between two like atoms of a non-metal or metalloid to those atoms.", "Electrons between the atoms, as in an electride, count as an atom's unless the density has a maximum there.", "The values leave out spin–orbit coupling.", "The remaining notes are on the crystal's structure and ground state.", "r²SCAN can give a metal moments that are too large, or that the real one lacks, and can choose the wrong order."], "values": {"mean_charges_e": {"Zr": 0.96, "Mn": -1.02, "Sb": -1.72}, "charges_of_unlike_sites_e": {"Zr1": 0.82, "Zr2": 1.0}, "mean_basin_volumes_Å3": {"Zr": 17.9, "Mn": 20.1, "Sb": 30.1}}, "structure": {"cell": {"a": 11.192, "c": 5.578}, "sites": [["Zr", "4c", 0, 0.5, 0], ["Zr", "16k", 0.0773, 0.2176, 0.7571], ["Mn", "2a", 0, 0, 0], ["Sb", "2b", 0, 0, 0.5], ["Sb", "8j", 0.3369, 0.8369, 0.25]], "relaxed_in": "r²SCAN", "starting_structure": "a calculated one, made by putting other elements into a structure from the Materials Project or the Crystallography Open Database and relaxing it with the learned potential PET-OMat"}, "ground_state": {"method": "r²SCAN", "program": "our DFT code", "energy_above_hull_meV_per_atom": 0, "magnetic_order": "antiferromagnetic"}, "run_times": {"this_property": ["Our DFT code, r²SCAN single point with Bader charges (32 atoms, 160 k-points, spin-polarised): 6.0 min on 16 vCPUs (AMD EPYC)."]}}